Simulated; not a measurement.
{"formula": "CaSbSe2F", "space_group": "P4/nmm", "property": "optical response and colour of a metal", "method": {"name": "r²SCAN+rVV10", "program": "dft", "known_error": "In our tests on 21 metals, its reflectance near 633 nm missed the measured one by 4 percentage points in the median, but by 19 to 28 in copper, TiN and AuAl₂, and in an earlier test by 38 in VN."}, "notes": ["The spectrum is that of independent particles, without local fields or spin–orbit coupling. The free electrons' damping isn't calculated, but taken as 0.1 eV. The transitions between bands are smeared by 0.1 eV, and their lifetimes, which would smooth peaks and dips, are left out.", "Local fields would change ε most for light polarised perpendicular to its layers.", "The remaining notes are on the crystal's structure and ground state.", "The ground state's two gaps alone don't show whether spin–orbit coupling has inverted the bands."], "caution": "Some of these results are doubtful; see the notes after them.", "structure": {"origin_choice": 2, "cell": {"a": 3.983, "c": 14.131}, "sites": [["Ca", "2c", 0.25, 0.25, 0.0912], ["Sb", "2c", 0.25, 0.25, 0.6388], ["Se", "2c", 0.25, 0.25, 0.3888], ["Se", "2c", 0.25, 0.25, 0.8182], ["F", "2a", 0.75, 0.25, 0]], "relaxed_in": "r²SCAN+rVV10", "starting_structure": "a calculated one from the Alexandria database"}, "values": {"unscreened_plasma_energy_of_free_electrons_eV": null, "polarisation_of_plasmon_and_onset": "none, as they are those of the mean ε", "lowest_plasmon_eV": null, "interband_onset_eV": null, "reflectance_percent": {"450 nm": 46, "550 nm": 43, "633 nm": 53, "650 nm": 54}, "permittivity_at_633_nm": {"ε1": -3.0, "ε2": 7.6}, "dip_in_reflectance": {"wavelength_nm": 520, "reflectance_percent": 41}, "interband_ε2": {"0.5 eV": 26, "0.75 eV": 27, "1 eV": 37, "1.25 eV": 49, "1.5 eV": 17, "2 eV": 7.3, "3 eV": 4.0, "5 eV": 3.3}, "plasmonic_quality_−ε1/ε2_at_633_nm": 0.39, "colour_CIELAB": {"L*": 73, "a*": 8, "b*": 0, "C*": 8}, "sunlight_absorbed_by_an_opaque_piece_percent": 49, "daylight_through_a_10_nm_film_percent": 46, "width_of_hyperbolic_range_eV": 0.4, "absorption_of_a_small_sphere_in_water_um2_per_um3": {"400 to 700 nm": 24, "700 to 1350 nm": 2.1}, "mean_interband_ε2_from_800_to_2500_nm": 33}, "ground_state": {"method": "r²SCAN+rVV10", "program": "dft", "energy_above_hull_meV_per_atom": 22, "magnetic_order": "none"}, "notes_on_the_results": {"notes": ["A reflectance is a flat surface's at normal incidence, and the colour is that of its mirror reflection in daylight. They and ε are means over polarisations. The film is free-standing, and the sunlight is AM1.5G. The sphere is far smaller than the wavelength, and a value for a range is a mean over photon energy. The dip is the lowest clear local minimum from 390 to 750 nm, and its place is only rough.", "The crystal is so anisotropic that the film is calculated from the whole tensor of ε, and not from its mean. The film's value is the daylight that passes through flat grains which are much wider than the wavelength, averaged over all their orientations, for unpolarised light that falls face on. A single crystal 10 nm thick would pass 35 to 56%, depending on its orientation. A film whose grains are far smaller than its thickness would pass 46%, by Bruggeman's effective medium. We haven't tested either model of the grains against a measured film, and grains of a size between them can give a value outside both.", "In this method it is a semimetal, whose few free carriers depend on how the Fermi level is smeared. Their plasma energy comes out about 0.6 eV (0.8 across c and 0.0 along c), which is too rough to count as a value, and the plasmon gets none either.", "Up to 8 eV, the mean ε₂ of the transitions between bands has local peaks of 51 at 1.2 eV, 12 at 4.4 eV and 7.2 at 6.2 eV. It is already over 1 at 0.3 eV, the lowest energy that is looked at, so no onset is given.", "At 633 nm, by axis, ε is −9.1 + 10i across c and 9.3 + 2.8i along c. Depending on the polarisation, it reflects 66% across c and 27% along c, a contrast of 39 points.", "Between 0.5 and 5 eV, a small sphere of it in water absorbs with its most prominent peak at 4.88 eV, where its cross-section for each volume is 60 μm² per μm³ and ε is −3.0 + 6.0i for the polarisation that absorbs most. The sphere's plasmon needs ε₁ near −3.5 and a small ε₂.", "From 1.46 eV to 1.86 eV the crystal is hyperbolic: ε₁ is negative for one polarisation and positive for another, and in both larger in size than ε₂. The loss matters least at 1.68 eV, where ε is −18 + 13i across c and 9.5 + 0.26i along c. Its lower end is set by the negative ε₁, and just beyond it ε is −32 + 32i across c. Its upper end is set by the negative ε₁, and just beyond it ε is −11 + 11i across c.", "The remaining notes are on the crystal's structure and ground state.", "The ground state's bands, in r²SCAN+rVV10, touch or overlap only slightly, and that functional can close a real gap."]}, "run_times": {"this_property": ["r²SCAN+rVV10 single point with independent-particle optics (10 atoms, 243 k-points, 74 empty bands): 16 min on 4 vCPUs (AMD EPYC)."]}}